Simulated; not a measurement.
{"formula": "KCN", "space_group": "Pmmn", "property": "the elastic constants, and the bulk, shear and Young's moduli", "method": {"name": "small strains, starting from the crystal as relaxed in r²SCAN", "program": "VASP 6.6.1", "run_in": "r²SCAN", "as_run": ["VASP strained the relaxed crystal, in r²SCAN."], "by_quantity": ["elastic constant C₁₁, elastic constant C₁₂, elastic constant C₁₃, elastic constant C₃₃, elastic constant C₄₄, elastic constant C₆₆: r²SCAN; in the model cell's axes, which needn't be the real crystal's"], "in_general": "The cell is strained slightly along each independent direction, its atoms are relaxed, and the elastic constants are read from the stresses, in the ground state's own method and magnetic order. The moduli are Hill's means for a dense polycrystal at 0 K. They say how a perfect crystal gives at first, and nothing of when it yields or breaks. Our DFT code, VASP or ABINIT gives the forces and stresses, and our own scripts fit the constants to them. Outside our DFT code they also relax the atoms, and they correct VASP's stress for its cutoff.", "caveats": ["At room temperature it is cubic, with its CN ions oriented at random. This is the ordered orthorhombic form that it takes when cold."]}, "notes": ["VASP strained the relaxed crystal, in r²SCAN."], "caution": "Some of these results are doubtful; see the notes after them.", "values": {"bulk_modulus_in_GPa": 18, "shear_modulus_in_GPa": 6, "Young's_modulus_in_GPa": 16}, "structure": {"origin_choice": 2, "cell": {"a": 4.208, "b": 6.079, "c": 5.283}, "sites": [["K", "2a", 0.25, 0.25, 0.2232], ["C", "2b", 0.25, 0.75, 0.3613], ["N", "2b", 0.25, 0.75, 0.14]], "relaxed_in": "r²SCAN", "starting_structure": "a calculated one from the Materials Cloud three-dimensional crystals database, as copied in the data set Massive Atomic Diversity"}, "notes_on_the_results": {"notes": ["Elastic constants in GPa (atoms relaxed under strains of about 1%, x along a and y in the plane of a and b): C₁₁ = 28.5, C₁₂ = 4.1, C₁₃ = 20.4, C₂₂ = 36.0, C₂₃ = 4.9, C₃₃ = 39.2, C₄₄ = 2.9, C₅₅ = 4.2, C₆₆ = 4.6.", "A polycrystal, by Hill's mean: bulk modulus 17.7 GPa, shear modulus 6.1 GPa, Young's modulus 16.5 GPa, Poisson's ratio 0.34. The crystal is so anisotropic that the mean is only a rough guide, since Reuss's and Voigt's bounds put the shear modulus between 5.0 and 7.3 GPa."]}, "run_times": {"this_calculation": ["The learned potential PET-OMat, finite-difference Hessian to precondition DFT's relaxation, 7 runs (6 atoms): 9 s each on 4 vCPUs (AMD EPYC), summing to 63 s.", "VASP, r²SCAN relaxation in a fixed cell for the elastic constants, 6 runs (6 atoms, 144 k-points): from 94 s to 3.5 min (both of those: 4 steps) on 16 vCPUs, summing to 13 min.", "VASP, r²SCAN relaxation in a fixed cell for the elastic constants (6 atoms, 144 k-points, 2 steps): 2.9 min on 4 vCPUs (AMD EPYC).", "Together these used 3.7 vCPU-hours."]}}